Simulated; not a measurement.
{"fragment": "CO", "formula": "CO", "covered_by": "O*, 20 in the cell, or 11.4 a nm²", "face": "Mo(110)", "about": "Part of a network of reactions for the thermal atomic layer deposition of Mo on itself. The slab was cut from the crystal at rev-vdW-DF2's lattice (a = 3.149 Å), and is 6.7 Å thick, with its lowest 50% of atoms held. In rev-vdW-DF2's tests of this slab with Cl, CO and an adatom, a finer k-mesh than the energies' moved an energy of adsorption by up to 0.03 eV (1.5%), a wider cell (where the site was the same) by 0.02 eV (0.8%), and more held layers by 0.02 eV (0.9%), where the percentages are of those energies' mean size. ", "method": "Plane-wave PAW DFT in our DFT code. rev-vdW-DF2 made the structures and vibrations, from starts that learned potentials proposed, and r²SCAN+rVV10, optB88-vdW and RPBE are single points on those structures. optB88-vdW is close kin to rev-vdW-DF2, so their agreement shows little. RPBE has no dispersion, so it binds large fragments too weakly, to the slab and to each other. A star marks what is adsorbed. Energies are electronic, with no zero-point energy unless they say so. PET-MAD ran with D3 dispersion. The slab is Mo100, with its lowest 50 atoms held, in a cell of 1.75 nm² by 22.5 Å, with a dipole correction. Its k-mesh is 2×2 shifted for structures and 3×3 for energies, which are extrapolated from a Gaussian smearing of 0.2 eV. Each energy had a search for lower electronic states. rev-vdW-DF2's also tested for a magnet, and the other methods have spin only where it found one. In a bond or a structure the slab's atoms are marked (s) and the layer's (l), and z is from the slab's highest atom under the layer alone. Atoms count as bonded within 1.22 times the sum of their covalent radii plus 0.1 Å, and hollows of different stacking aren't told apart. Wavenumbers are with the slab held still, so by the reduced mass the stretch of a bond to one of its atoms is too low, by up to about half where that atom is much the lighter. The layer is held still too, so the stretch of a heavy atom's bond to one of its light atoms can be several times too low. The layer's copies are spectators, and whatever the equation names is added to them. Every structure has that same count, which stay whole on the slab but are arranged anew, and its energy is taken against the layer alone, as its own search arranged it, which needn't be the lowest way. What is added can squeeze the spectators into the rest of a small cell, which can cost more than on a wide face at this coverage. Only a metal atom that is added, bare or in a complex, may bond to spectators, and not if one of its ligands is their like. Any other bond to one counts as another species, and so as another step. Whether such a layer would form, or last at a process's temperature, isn't tested here.", "the_layer_alone_in_rev-vdW-DF2": {"copies_by_their_bonds": {"O to 3 Mo": 16, "O to 4 Mo": 4}}, "known_errors": ["Against 9 binding energies of H, O and small molecules on Ru, Rh and Ir, derived from measurements, the mean absolute error was 0.33 eV (29% of the mean size) in rev-vdW-DF2, 0.49 (43%) in r²SCAN+rVV10, 0.33 (29%) in optB88-vdW and 0.29 (25%) in RPBE. In rev-vdW-DF2, all of them were too strong. RPBE's error is mostly that of NH₃ and two alkanes, which it binds too weakly or not at all. In rev-vdW-DF2, 7 differences between them of over 0.2 eV (0.61 on average) were 25% off, and 100% had the right sign. So rev-vdW-DF2 missed our pass mark (0.2 eV and 25%, with differences under 50% off and 85% right in sign). Trends between faces are barely tested. No measured case had a halogen, a precursor or a large ligand, or was on Mo or a compound.", "That check is of clean faces. Among spectators only two values were checked, water's binding among O on Ru and CO's barrier to burning among O on Rh (with 0.44 of a layer, against the measured 0.5), and the mean absolute error was 0.18 eV (20% of the mean size) in rev-vdW-DF2, 0.33 (37%) in r²SCAN+rVV10, 0.18 (21%) in optB88-vdW and 0.27 (30%) in RPBE. These are too few for a pass.", "A lower arrangement may exist. A fragment that is no step's reactant has seldom had such a start.", "Of 161 random states and tops on covered faces, a search twice as long from another seed found one lower by over 0.1 eV for 29 (18%), by 1.12 eV at most, and only a higher one for 25. It found one for 1 of the 2 that had none.", "In 14 random cases with no spin in the narrower cells, VASP's r²SCAN+rVV10 gave the saddles' heights over their two ends within 0.008 eV of this program's on average (1.0% of their mean size), and 0.04 eV at worst."], "search": "The learned potential PET-MAD relaxed 73 starts, and then 32 changes to the lowest. Another learned potential relaxed the lowest again. DFT relaxed 4 of the proposed structures.", "reaction": "CO(g) → CO*", "its_energy_eV": {"covered": {"rev-vdW-DF2": -1.31, "r²SCAN+rVV10": -1.49, "optB88-vdW": -1.13, "RPBE": -0.49, "range": "1.00 eV, 90% of their mean size (0.36 eV without RPBE)", "signs": "agree"}, "clean": {"rev-vdW-DF2": -1.97, "r²SCAN+rVV10": -2.17, "optB88-vdW": -1.91, "RPBE": -1.45}}, "rise_from_the_clean_face_eV": {"rev-vdW-DF2": 0.66, "r²SCAN+rVV10": 0.67, "optB88-vdW": 0.78, "RPBE": 0.96, "range": "0.30 eV, 39% of their mean size (0.12 eV without RPBE)", "signs": "agree"}, "in_rev-vdW-DF2": {"bonded": "C to 4 Mo; O to 2 Mo", "bonded_on_the_clean_face": "C to 2 Mo; O to 1 Mo", "bonds_to_the_slab_Å": {"C1–Mo(s)": [2.12, 2.12, 2.14, 2.26], "O2–Mo(s)": [2.18, 2.28]}, "own_bonds_Å": {"C1–O2": 1.32}, "bader_charge_e": -1.2, "bader_charges_e": {"C1": -0.19, "O2": -1.01}, "work_function_eV": {"the_layer_alone": 6.07, "with_it": 6.24}, "wavenumbers_cm-1": "270 307 342 450 584 1186", "to_the_nearest_spectators_Å": ["C1–O(l) 2.80", "C1–O(l) 3.14", "O2–O(l) 3.16"], "structure_Å": "C1 0.00 0.00 0.83; O2 1.04 0.15 1.63; Mo(s) -0.84 -1.74 -0.04; Mo(s) -1.71 0.93 -0.06; Mo(s) 1.82 -1.00 -0.05; Mo(s) 0.97 1.64 -0.09; O(l) 0.94 -2.63 0.95; O(l) -3.12 0.18 1.15; O(l) 1.19 3.26 1.09"}, "notes": ["Some of the clean face's values are from a cell of another width."], "run_times": ["a search for a fragment's layers with the learned potential PET-MAD (137 atoms): 3,365 s on 16 vCPUs (AMD EPYC).", "anneals by molecular dynamics, and relaxations with a learned potential, and not DFT (120 atoms): 127 s on one shared H100.", "relaxations with a learned potential, and not DFT, 2 runs (120 to 122 atoms): 2 s each on one shared H100.", "rev-vdW-DF2 relaxation of a slab in our DFT code, 9 runs (120 to 122 atoms): 97 to 416 s each on 16 vCPUs (AMD EPYC, Intel Xeon).", "rev-vdW-DF2 single point on a slab in our DFT code, with a search for lower electronic states, 3 runs (120 to 122 atoms): 46 to 585 s each on 16 vCPUs (AMD EPYC).", "a search for a fragment's poses with the learned potential PET-MAD (102 atoms): 174 s on 16 vCPUs (Intel Xeon).", "a search for a fragment's poses among spectators with the learned potential PET-MAD (122 atoms): 338 s on 16 vCPUs (AMD EPYC).", "r²SCAN+rVV10 single point on a slab in our DFT code, with a search for lower electronic states, 2 runs (120 to 122 atoms): 281 to 319 s each on 16 vCPUs (AMD EPYC).", "optB88-vdW single point on a slab in our DFT code, with a search for lower electronic states, 2 runs (120 to 122 atoms): 115 to 155 s each on 16 vCPUs (AMD EPYC).", "RPBE single point on a slab in our DFT code, with a search for lower electronic states, 2 runs (120 to 122 atoms): 122 to 267 s each on 16 vCPUs (AMD EPYC, Intel Xeon).", "a run of our DFT code that needed more memory (122 atoms): 409 s on 16 vCPUs (AMD EPYC).", "rev-vdW-DF2 single point on a slab in our DFT code, with a search for lower electronic states (122 atoms): 305 s on 32 vCPUs (Intel Xeon).", "rev-vdW-DF2 force constants of an adsorbate by finite differences in our DFT code (122 atoms): 598 s on 16 vCPUs (Intel Xeon)."]}